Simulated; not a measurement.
{"formula": "Sc3Zn7Ga2", "space_group": "R-3m", "property": "magnetic ground state among collinear orders", "method": {"name": "r²SCAN", "program": "dft", "known_error": "On metals with no moment on V to Ni or in an f shell in our tests, it told rightly whether a magnet has a net moment or is an antiferromagnet in 4 of 7, gave moments to 7 of 18 that have no magnetic order, and made weak magnets' moments several times too large. Its competing phases and elements may have used any of our builds. Put on one zero, their energies agreed within 0.13 meV per atom in nine of ten, but about one magnetic run in fifty ended in another state."}, "notes": ["The moments are spins alone, and a site's is that within a sphere whose radius is about 0.4 of its atom's shortest bond.", "A label such as Sc1 counts that element's sites, in the structure's order."], "caution": "Some of these results are doubtful; see the notes after them.", "values": {"magnetic_order": "antiferromagnetic", "kind_of_order_is_decided_in_this_method": false, "net_moment_μB_per_formula_unit": 0.0, "site_moments_μB": {"Sc1": [0.13, -0.13], "Sc2": [0.19, -0.19]}, "list_of_orders": [{"order": "the ground state's order (spins opposed in 1/3 of the Sc2–Sc2 pairs at 3.25 Å)", "energy_meV_per_magnetic_atom": -1.0}, {"order": "no moments", "energy_meV_per_magnetic_atom": -0.2}, {"order": "spins opposed in 2/3 of the Sc2–Sc2 pairs at 3.25 Å (0.2 μB on only 1/3 of the Sc)", "energy_meV_per_magnetic_atom": -0.1}, {"order": "parallel spins", "energy_meV_per_magnetic_atom": 0}]}, "structure": {"cell": {"a": 5.235, "c": 24.862}, "sites": [["Sc", "3a", 0, 0, 0], ["Sc", "6c", 0, 0, 0.1422], ["Zn", "3b", 0, 0, 0.5], ["Zn", "18h", 0.1631, 0.8369, 0.2484], ["Ga", "6c", 0, 0, 0.3349]], "relaxed_in": "r²SCAN", "starting_structure": "a calculated one from the Alexandria database"}, "ground_state": {"method": "r²SCAN", "program": "dft", "energy_above_hull_meV_per_atom": 117}, "notes_on_the_results": {"notes": ["By their coarse meshes of k-points, the list's energies can be several meV off.", "The magnetic order is undecided, since the lowest states are too close to rank with confidence. One of them has a net moment of 1.3 μB per formula unit, and the values are for another. Spins are opposed in 1/3 of the Sc2–Sc2 pairs at 3.26 Å and in none of the Sc1–Sc2 pairs at 3.54 Å. DFT often gives a metal weak moments that the real one lacks, so this one's may not be real.", "This is the lowest state found from nine collinear starts. The list's distances and energies, per Sc, are from rougher runs with fewer k-points, on the structure relaxed from parallel spins. With the two compared states relaxed and with the full k-points, this state lies 0.9 meV per Sc below parallel spins."]}}